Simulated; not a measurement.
{"formula": "RbAcSiS4", "space_group": "P2_1/m", "property": "electric field gradients and quadrupole couplings", "method": {"name": "r²SCAN+rVV10", "program": "dft", "known_error": "In our tests on 74 crystals, 83 quadrupole couplings of various elements lay typically 10% from the measured ones, and within 25% four times in five, though small ones can be far off."}, "notes": ["The gradients are for atoms at rest. Vzz is the tensor's principal value of largest size. A coupling is the size of eQVzz/h, for the isotope's tabulated quadrupole moment Q (Stone, IAEA, INDC(NDS)-0833, 2021). A site's number counts its element's sites in the structure's order.", "We haven't compared a gradient at Ac with measurement, so the known error doesn't cover it.", "The values leave out spin–orbit coupling.", "The remaining notes are on the crystal's structure and ground state.", "The gap in r²SCAN+rVV10 is typically 20 to 30% too narrow, by our tests."], "caution": "Some of these results are doubtful; see the notes after them.", "values": {"sites": {"Rb": {"Vzz_1e21_V_per_m2": -2.25, "asymmetry": 0.99, "isotope": "87Rb", "quadrupole_coupling_size_MHz": 7.26, "highest_NQR_line_MHz": 4.19}, "Ac": {"Vzz_1e21_V_per_m2": -17.4, "asymmetry": 0.82}, "Si": {"Vzz_1e21_V_per_m2": -1.31, "asymmetry": 0.86}, "S1": {"Vzz_1e21_V_per_m2": 8.43, "asymmetry": 0.16, "isotope": "33S", "quadrupole_coupling_size_MHz": 14.2, "highest_NQR_line_MHz": 7.11}, "S2": {"Vzz_1e21_V_per_m2": 10.6, "asymmetry": 0.09, "isotope": "33S", "quadrupole_coupling_size_MHz": 17.8, "highest_NQR_line_MHz": 8.92}, "S3": {"Vzz_1e21_V_per_m2": 8.7, "asymmetry": 0.08, "isotope": "33S", "quadrupole_coupling_size_MHz": 14.6, "highest_NQR_line_MHz": 7.31}}}, "structure": {"cell": {"a": 6.669, "b": 6.689, "c": 9.035, "beta": 107.84}, "sites": [["Rb", "2e", 0.2138, 0.25, 0.431], ["Ac", "2e", 0.2665, 0.25, 0.9514], ["Si", "2e", 0.7, 0.25, 0.8069], ["S", "2e", 0.8722, 0.25, 0.0511], ["S", "2e", 0.8964, 0.25, 0.6646], ["S", "4f", 0.5042, 0.4992, 0.2324]], "relaxed_in": "r²SCAN+rVV10", "starting_structure": "a calculated one from the Alexandria database"}, "ground_state": {"method": "r²SCAN+rVV10", "program": "dft", "energy_above_hull_meV_per_atom": 0, "magnetic_order": "none"}, "notes_on_the_results": {"notes": ["Where the asymmetry is near 1, Vzz's sign and axis say little."]}, "run_times": {"this_property": ["r²SCAN+rVV10 single point with electric field gradients (14 atoms, 96 k-points): 19 s on 16 vCPUs (Intel Xeon)."]}}